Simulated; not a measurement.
{"formula": "La2ScIn2", "space_group": "C2/m", "property": "a calculation that gave no result", "of": {"calculation": "the spins' linear response", "settings": {"transition": "Curie", "functional": "r2SCAN"}}, "method": {"name": "the spins' linear response, for the crystal as relaxed in r²SCAN", "program": "dft"}, "notes": ["The remaining notes are on the crystal's structure and ground state.", "r²SCAN can give a metal moments that are too large, or that the real one lacks, and can choose the wrong order."], "caution": "The crystal's structure or ground state is in some doubt; see the notes after the results.", "structure": {"cell": {"a": 12.547, "b": 4.818, "c": 11.797, "beta": 118.58}, "sites": [["La", "4i", 0.0105, 0, 0.1784], ["La", "4i", 0.1861, 0, 0.6008], ["Sc", "4i", 0.2809, 0, 0.1305], ["In", "4i", 0.3665, 0, 0.9312], ["In", "4i", 0.4835, 0, 0.6151]], "relaxed_in": "r²SCAN", "starting_structure": "a calculated one from the Alexandria database"}, "ground_state": {"method": "r²SCAN", "program": "dft", "energy_above_hull_meV_per_atom": 45, "magnetic_order": "ferromagnetic", "kind_of_order_is_decided_in_this_method": false}, "notes_on_the_results": {"notes": ["The calculation in r²SCAN gave no ordering temperature. The response couldn't be completed, as happens where a moment dies on the finer mesh or the state is unstable, so there are no values.", "The remaining notes are on the crystal's structure and ground state.", "The magnetic order is undecided, since the lowest states are too close to rank with confidence."]}, "run_times": {"this_calculation": ["r²SCAN single point (10 atoms, 72 k-points, spin-polarised, light settings): 48 s on 4 vCPUs (Intel Xeon).", "r²SCAN single point with exchange couplings, stopped by an error (10 atoms, 300 k-points, spin-polarised): 2.6 min on 16 vCPUs (AMD EPYC).", "Together these used 45 vCPU-minutes."]}}